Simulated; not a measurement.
{"series": "Loss of OH2 from M(CO)5(OH2) as a neutral molecule, in the gas", "what_changes": "the central atom, M", "about": "These values are gathered from the members' own records, and the series may have further members that aren't given here. A pair of members is compared in the methods that have both. The methods disagree on it if two put it in opposite orders, each by more than any stated margin, and it's otherwise too close to tell if one is within that margin. Signs are counted likewise. A percentage is null where the mean size is within the margin. Agreement between methods doesn't show that they're right.", "quantities": [{"quantity": "the reaction's enthalpy at 298 K, in kJ/mol", "methods_and_checks": ["Single points, in Gaussian bases, on PBE0-D3(BJ) structures, with shared vibrational and spin–orbit terms. CCSD(T) is in a triple-zeta basis, with MP2's correction to quadruple zeta. A member may never have been made. The check that follows covers only the members that are marked as within it. On 25 measured binding enthalpies of neutral ligands (mostly CO on transition metals, and amines and ethers on group 13), ωB97M-V is off by a mean of 13 kJ/mol (12%), and misses the marks that were set beforehand."], "members": [{"member": "Cr(CO)5(OH2)", "note": "It's within the check. In PBE0-D3(BJ), Cr(CO)5(OH2) keeps 1 stray imaginary mode, of up to 50i cm⁻¹, which pushing the atoms that way didn't remove.", "ωB97M-V": 70.4, "PBE0-D3(BJ)": 72.0, "r²SCAN-D4": 79.4, "ωB97M(2)": 83.6, "CCSD(T)": 78.0}, {"member": "Mo(CO)5(OH2)", "note": "It's within the check.", "ωB97M-V": 73.5, "PBE0-D3(BJ)": 73.6, "r²SCAN-D4": 78.9, "ωB97M(2)": 79.0, "CCSD(T)": 76.6}, {"member": "W(CO)5(OH2)", "note": "It's within the check.", "ωB97M-V": 85.9, "PBE0-D3(BJ)": 85.1, "r²SCAN-D4": 89.8, "ωB97M(2)": 90.9, "CCSD(T)": 86.5}], "agreement": {"margin": 4.0, "all methods": {"on_each_member's_sign": {"agree": 3, "disagree": 0}, "on_each_pair's_order": {"agree": 2, "disagree": 0, "too_close_to_tell": 1}}, "PBE0-D3(BJ) against ωB97M-V": {"on_each_member's_sign": {"agree": 3, "disagree": 0}, "on_each_pair's_order": {"agree": 2, "disagree": 0, "too_close_to_tell": 1}, "mean_difference": 0.3, "mean_absolute_difference_as_percent_of_the_mean_size": 1.1, "mean_absolute_difference_in_changes_between_members_as_percent_of_their_mean_size": 15.5}, "r²SCAN-D4 against ωB97M-V": {"on_each_member's_sign": {"agree": 3, "disagree": 0}, "on_each_pair's_order": {"agree": 2, "disagree": 0, "too_close_to_tell": 1}, "mean_difference": 6.1, "mean_absolute_difference_as_percent_of_the_mean_size": 8.0, "mean_absolute_difference_in_changes_between_members_as_percent_of_their_mean_size": 32.9}, "ωB97M(2) against ωB97M-V": {"on_each_member's_sign": {"agree": 3, "disagree": 0}, "on_each_pair's_order": {"agree": 2, "disagree": 0, "too_close_to_tell": 1}, "mean_difference": 7.9, "mean_absolute_difference_as_percent_of_the_mean_size": 10.3, "mean_absolute_difference_in_changes_between_members_as_percent_of_their_mean_size": 52.9}, "CCSD(T) against ωB97M-V": {"on_each_member's_sign": {"agree": 3, "disagree": 0}, "on_each_pair's_order": {"agree": 2, "disagree": 0, "too_close_to_tell": 1}, "mean_difference": 3.77, "mean_absolute_difference_as_percent_of_the_mean_size": 4.9, "mean_absolute_difference_in_changes_between_members_as_percent_of_their_mean_size": 45.2}}}, {"quantity": "the length of the bond that breaks, in Å", "methods_and_checks": ["Relaxed in PBE0-D3(BJ), in the DFT code. On 33 measured gas-phase bond lengths, PBE0-D3(BJ) is off by a mean of 0.009 Å (0.5%), and passes the marks that were set beforehand."], "members": [{"member": "Cr(CO)5(OH2)", "PBE0-D3(BJ)": 2.221}, {"member": "Mo(CO)5(OH2)", "PBE0-D3(BJ)": 2.359}, {"member": "W(CO)5(OH2)", "PBE0-D3(BJ)": 2.34}]}]}